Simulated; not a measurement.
{"what": "Decomposition of Mo(PhEt)2 in the gas", "formula": "MoC16H20", "abbreviations": {"PhEt": "ethylbenzene, C8H10"}, "about": "The first step by which one uncharged molecule falls into two, in the gas, which competes with atomic layer deposition. Routes of several steps, chains of radicals, reactions between molecules and those on surfaces weren't searched, and any of them can be far faster. The molecule is a precursor, a co-reactant or a possible by-product of a cycle that deposits a conductor, and may never have been made. Formulas show which atoms are joined, and no multiple bonds.", "method": {"program": "The DFT code, in Gaussian basis sets, with all electrons and scalar relativity (X2C), but for the values that are marked as in plane waves.", "search": "The learned potential OrbMol-v2 searched each species' shapes, conformers and spins. It also ranked the breaking of every bond outside a ring, and the usual eliminations, in which an atom or group moves through a ring of up to six to another that then leaves. It sought the saddles of up to six with low products. DFT followed the loss of each ligand from a metal, and what the potential found likeliest of the rest. Retro-ene steps, those that break two bonds of a ring, and most within one alkyl group weren't searched.", "structures": "The lowest few forms of each low spin, and the saddles, were relaxed in PBE0-D3(BJ), which also gave the harmonic vibrations. That used x2c-TZVPPall on C and H, and the energies' basis on other atoms.", "energies": "Single points on those structures, each with a search for lower electronic states, in x2c-TZVPPall (quadruple zeta from K on) with added diffuse functions, and with no counterpoise correction. Open shells are unrestricted, and so is a singlet where that lowers it. Each species has the spin that is lowest in ωB97M-V, which is the main method, and a saddle has the molecule's. ωB97M(2) is a double hybrid, which can fail badly for a partly filled d shell.", "CCSD(T)": "On restricted Hartree–Fock orbitals, in x2c-TZVPPall, plus MP2's change on going to x2c-QZVPPall with added diffuse functions. Hf to Hg instead have cc-pwCVTZ-PP and cc-pwCVQZ-PP, with core potentials. The valence is correlated, with any shells just under it. It isn't extrapolated to a complete basis.", "plane_waves": "Four functionals that are used on metals' surfaces are shown for comparison, and enter no rate. They are PAW single points on the same structures and spins, with 10 Å or more between periodic images, and cutoffs centred on 510 or 570 eV. RPBE has no dispersion, and optB88-vdW is close kin to rev-vdW-DF2, so their agreement shows little.", "thermal_terms": "An ideal gas of rigid rotors with unscaled harmonic vibrations, in one conformer. The entropy of modes under about 100 cm⁻¹ is damped by Grimme's formula. All the methods share these terms, and the spin–orbit shift.", "charges_and_bond_orders": "Intrinsic charges come from the DFT code's own form of intrinsic atomic orbitals, and bond orders are Wiberg–Mayer indices in similar orbitals.", "rates": "A channel with a saddle has transition-state theory's rate, with no tunnelling. One without is a rough ceiling, as no path was calculated: the equilibrium constant, times the rate at which its products would rejoin at every collision of hard spheres 5 Å across. That ceiling and kT/h cap every channel. A barrier to rejoining, a change of spin or the need to line up can make the real rate lower by powers of ten. Each is then slowed to 100 Pa of N2 by Lindemann and Hinshelwood's formula, with strong collisions and harmonic states. They're forward rates alone, and an error of 10 kJ/mol changes one 8-fold at 300 °C. The shared entropies' error can be tenfold too, and isn't in the spread."}, "check_against_measurements": "On 36 measured main-group bond enthalpies (nearly all to H, halogens or alkyls, and none of them to Ga or In), ωB97M-V is off by a mean of 10 kJ/mol (3.1%), and passes the marks that were set beforehand. On 25 measured binding enthalpies of neutral ligands (mostly CO on transition metals, and amines and ethers on group 13), ωB97M-V is off by a mean of 13 kJ/mol (12%), and misses the marks that were set beforehand. Those had too few cases like this molecule's fastest channel to check it. Against 5 measured rates of silanes' and aluminium alkyls' eliminations at high pressure, the rates were off by a mean factor of 18.1 in ωB97M-V, 19.8 in PBE0-D3(BJ) and 86.0 in r²SCAN-D4. As free-energy barriers, in ωB97M-V, 8 differences between them of over 0.2 eV (0.68 on average) were 29% off, and 100% had the right sign. So ωB97M-V missed our pass mark (tenfold, with differences under 50% off and 85% right in sign). No transition metal's rate was checked, nor the slowing at low pressure.", "searched": {"starts_of_the_molecule": 50, "channels_ranked_by_the_learned_potential": 8, "saddles_sought": 0, "saddles_that_it_found": 0}, "doubts": ["Some of these results are doubtful; see the notes after them."], "channels": [{"reaction": "Mo(PhEt)2 → Mo(cyclo[C(CH2)CHCHCHCHCH])(PhEt) + CH3", "how": "a covalent bond breaks", "products_less_the_molecule": {"enthalpy_at_298_K_kJ_per_mol": {"ωB97M-V": 312.5, "PBE0-D3(BJ)": 306.9, "r²SCAN-D4": 280.5, "ωB97M(2)": 335.4}, "agreement": "They agree on its sign, and span 55 kJ/mol, or 18% of ωB97M-V's.", "the_same_in_plane_waves": {"rev-vdW-DF2": 305.6, "r²SCAN+rVV10": 282.2, "optB88-vdW": 296.1, "RPBE": 267.8}, "spin–orbit_shift_within_those_kJ_per_mol (self-consistent two-component PBE0's)": 0.1, "PBE0-D3(BJ)_entropy_at_298_K_and_1_bar_J_per_mol_K": 179}, "ceiling_on_the_forward_rate_at_300_°C": {"log10_per_s_in_100_Pa_of_N2": {"ωB97M-V": -8.9, "PBE0-D3(BJ)": -8.4, "r²SCAN-D4": -5.9, "ωB97M(2)": -11.0}, "in_ωB97M-V": {"at_high_pressure": {"log10_per_s": -8.9, "Arrhenius_energy_kJ_per_mol": 316, "log10_of_the_prefactor_per_s": 19.9}, "log10_of_the_share_of_10_Pa_of_this_reactant_that_this_step_alone_would_split_at_equilibrium": -7.4}}}, {"reaction": "Mo(PhEt)2 → Mo(PhEt) + PhEt", "how": "a ligand leaves the metal", "products_less_the_molecule": {"enthalpy_at_298_K_kJ_per_mol": {"ωB97M-V": 341.3, "PBE0-D3(BJ)": 351.2, "r²SCAN-D4": 355.3, "ωB97M(2)": 390.0, "CCSD(T)": 380.4}, "agreement": "They agree on its sign, and span 49 kJ/mol, or 14% of ωB97M-V's.", "the_same_in_plane_waves": {"rev-vdW-DF2": 357.4, "r²SCAN+rVV10": 364.1, "optB88-vdW": 349.9, "RPBE": 269.8}, "spin–orbit_shift_within_those_kJ_per_mol (self-consistent two-component PBE0's)": -0.6, "PBE0-D3(BJ)_entropy_at_298_K_and_1_bar_J_per_mol_K": 213}, "ceiling_on_the_forward_rate_at_300_°C": {"log10_per_s_in_100_Pa_of_N2": {"ωB97M-V": -10.2, "PBE0-D3(BJ)": -11.1, "r²SCAN-D4": -11.5, "ωB97M(2)": -14.7, "CCSD(T)": -13.8}, "in_ωB97M-V": {"at_high_pressure": {"log10_per_s": -10.2, "Arrhenius_energy_kJ_per_mol": 339, "log10_of_the_prefactor_per_s": 20.7}, "log10_of_the_share_of_10_Pa_of_this_reactant_that_this_step_alone_would_split_at_equilibrium": -7.9}}}], "these_channels_together": {"conditions": "10 Pa of the vapour in 100 Pa of N2. In ωB97M-V at 300 °C the fastest is Mo(PhEt)2 → Mo(cyclo[C(CH2)CHCHCHCHCH])(PhEt) + CH3, which has only a ceiling. It's for single molecules, with no oligomer counted.", "fastest_of_them_at_300_°C": "the same in every method", "log10_of_the_ceiling_on_the_forward_rate_per_s": {"100 °C": {"ωB97M-V": -24.3, "PBE0-D3(BJ)": -23.5, "r²SCAN-D4": -19.8, "ωB97M(2)": -27.5}, "200 °C": {"ωB97M-V": -14.9, "PBE0-D3(BJ)": -14.3, "r²SCAN-D4": -11.4, "ωB97M(2)": -17.5}, "300 °C": {"ωB97M-V": -8.8, "PBE0-D3(BJ)": -8.4, "r²SCAN-D4": -5.9, "ωB97M(2)": -11.0}, "400 °C": {"ωB97M-V": -4.5, "PBE0-D3(BJ)": -4.1, "r²SCAN-D4": -2.1, "ωB97M(2)": -6.4}}, "spread_across_methods_in_powers_of_ten": {"100 °C": 7.7, "200 °C": 6.1, "300 °C": 5.0, "400 °C": 4.3}, "°C_at_which_the_ceiling_on_the_forward_rate_reaches_0.01_per_s": {"ωB97M-V": 475, "PBE0-D3(BJ)": 465, "r²SCAN-D4": 405, "ωB97M(2)": 535}, "°C_at_which_Mo(PhEt)2 → Mo(cyclo[C(CH2)CHCHCHCHCH])(PhEt) + CH3_alone_would_split_1%_of_10_Pa_of_its_reactant_at_equilibrium": {"ωB97M-V": 640, "PBE0-D3(BJ)": 625, "r²SCAN-D4": 550, "ωB97M(2)": 705}}, "species": [{"species": "Mo(PhEt)2", "spin_in_ωB97M-V": "singlet", "spins_relaxed_in_DFT": ["singlet"], "in_PBE0-D3(BJ)": {"ligands": [{"ligand": "PhEt", "count": 2, "distances_Å": {"Mo–C": [2.261, 2.261, 2.263, 2.264, 2.264, 2.272]}, "summed_bond_order": 2.02, "intrinsic_charge_e": -0.19}], "centre's_charge_e": {"intrinsic": 0.37, "Bader": 0.95}, "dipole_moment_D": 0.45, "highest_filled_level_eV": -4.02, "orbital_gap_eV": 3.52, "zero_point_energy_kJ_per_mol": 830.8, "entropy_at_298_K_J_per_mol_K": 514, "atoms_Å": "Mo 0.000 0.000 0.000; C -2.664 -1.407 3.663; H -1.945 -2.128 4.060; H -3.394 -1.963 3.072; H -3.187 -0.952 4.506; C -1.964 -0.353 2.814; H -1.254 0.207 3.428; H -2.696 0.372 2.445; C -1.239 -0.953 1.649; C -1.899 -1.157 0.412; H -2.922 -0.818 0.294; C -1.236 -1.774 -0.672; H -1.750 -1.909 -1.615; C 0.105 -2.198 -0.530; H 0.621 -2.655 -1.364; C 0.773 -2.009 0.701; H 1.803 -2.323 0.812; C 0.103 -1.391 1.780; H 0.623 -1.233 2.717; C -0.590 4.418 1.624; H -0.978 4.833 0.692; H 0.471 4.666 1.679; H -1.098 4.914 2.454; C -0.800 2.909 1.675; H -1.869 2.681 1.642; H -0.427 2.514 2.624; C -0.113 2.202 0.547; C 1.232 1.773 0.673; H 1.744 1.905 1.619; C 1.902 1.158 -0.408; H 2.924 0.821 -0.289; C 1.231 0.965 -1.636; H 1.736 0.479 -2.461; C -0.107 1.396 -1.779; H -0.630 1.241 -2.715; C -0.770 2.010 -0.694; H -1.802 2.325 -0.801"}}, {"species": "Mo(PhEt)", "spin_in_ωB97M-V": "singlet", "spins_relaxed_in_DFT": ["singlet", "triplet", "quintet", "septet"], "in_PBE0-D3(BJ)": {"ligands": [{"ligand": "PhEt", "count": 1, "distances_Å": {"Mo–C": [2.154, 2.155, 2.155, 2.156, 2.156, 2.156]}, "summed_bond_order": 3.38, "intrinsic_charge_e": -0.42}], "centre's_charge_e": {"intrinsic": 0.42, "Bader": 0.79}, "atoms_Å": "Mo 0.000 0.000 0.000; C 3.765 0.183 -2.691; H 4.147 -0.801 -2.412; H 3.230 0.073 -3.636; H 4.618 0.844 -2.857; C 2.841 0.730 -1.608; H 3.403 0.855 -0.677; H 2.489 1.726 -1.897; C 1.662 -0.163 -1.363; C 0.454 0.006 -2.105; H 0.373 0.830 -2.807; C -0.670 -0.837 -1.870; H -1.602 -0.654 -2.393; C -0.592 -1.871 -0.894; H -1.464 -2.476 -0.673; C 0.613 -2.060 -0.159; H 0.660 -2.811 0.622; C 1.734 -1.215 -0.400; H 2.631 -1.323 0.202"}}, {"species": "PhEt", "spin_in_ωB97M-V": "singlet", "in_PBE0-D3(BJ)": {"bond_lengths_Å": {"C–H": [1.08, 1.09], "C–C": [1.39, 1.5, 1.52]}, "atoms_Å": "C 0.000 0.000 0.000; H 0.181 -0.827 0.689; H 0.218 0.933 0.523; H -1.062 -0.009 -0.252; C 0.856 -0.142 -1.254; H 1.914 -0.106 -0.979; H 0.676 0.709 -1.917; C 0.576 -1.418 -1.992; C -0.412 -1.474 -2.971; H -0.956 -0.571 -3.228; C -0.705 -2.662 -3.622; H -1.475 -2.683 -4.385; C -0.012 -3.820 -3.303; H -0.237 -4.748 -3.813; C 0.976 -3.778 -2.331; H 1.528 -4.676 -2.079; C 1.265 -2.587 -1.684; H 2.042 -2.560 -0.927"}}, {"species": "Mo(cyclo[C(CH2)CHCHCHCHCH])(PhEt)", "spin_in_ωB97M-V": "doublet", "spins_relaxed_in_DFT": ["doublet", "quartet"], "in_PBE0-D3(BJ)": {"ligands": [{"ligand": "cyclo[C(CH2)CHCHCHCHCH]", "count": 1, "distances_Å": {"Mo–C": [2.275, 2.279, 2.28, 2.301, 2.315]}, "summed_bond_order": 1.73, "intrinsic_charge_e": -0.51}, {"ligand": "PhEt", "count": 1, "distances_Å": {"Mo–C": [2.217, 2.225, 2.232, 2.233, 2.268, 2.275]}, "summed_bond_order": 2.34, "intrinsic_charge_e": -0.26}], "centre's_charge_e": {"intrinsic": 0.76, "Bader": 1.22}, "atoms_Å": "Mo 0.000 0.000 0.000; C 1.504 -2.008 2.922; H 2.442 -1.670 3.342; H 0.823 -2.543 3.572; C 1.184 -1.752 1.641; C -0.100 -2.076 1.018; H -0.910 -2.424 1.647; C -0.220 -2.238 -0.376; H -1.122 -2.665 -0.795; C 0.787 -1.742 -1.241; H 0.684 -1.823 -2.313; C 1.893 -1.071 -0.666; H 2.625 -0.598 -1.307; C 1.977 -0.920 0.733; H 2.810 -0.359 1.138; C 1.404 1.855 3.268; H 1.486 0.771 3.164; H 0.534 2.065 3.894; H 2.281 2.218 3.806; C 1.299 2.535 1.915; H 1.134 3.610 2.052; H 2.249 2.444 1.381; C 0.212 2.018 1.015; C 0.346 2.163 -0.392; H 1.242 2.615 -0.795; C -0.667 1.683 -1.279; H -0.543 1.789 -2.348; C -1.845 1.099 -0.753; H -2.608 0.719 -1.419; C -1.950 0.885 0.635; H -2.798 0.348 1.036; C -0.923 1.345 1.523; H -1.012 1.151 2.581"}}, {"species": "CH3", "spin_in_ωB97M-V": "doublet", "in_PBE0-D3(BJ)": {"bond_lengths_Å": {"C–H": [1.08]}, "atoms_Å": "C 0.000 0.000 0.000; H 0.208 0.568 0.894; H -0.318 -1.029 0.076; H 0.110 0.460 -0.970"}}], "relaxed_again_in_plane_waves": {"method": "From the same search, relaxed in rev-vdW-DF2 with the spin held, and with vibrations by finite differences. Its entropy is harmonic, at 1 bar, with softer modes raised to 50 cm⁻¹.", "species": [{"species": "Mo(PhEt)2", "in_rev-vdW-DF2": {"spin": "singlet", "entropy_at_298_K_J_per_mol_K": 538, "wavenumbers_cm⁻¹_(imaginary_as_negative)": "25 62 67 70 109 119 161 206 207 227 240 312 325 331 336 342 373 382 424 438 448 452 490 550 571 591 628 646 651 739 752 767 772 776 793 797 814 816 844 866 882 891 891 946 948 970 975 982 986 997 999 1039 1045 1054 1063 1105 1115 1122 1123 1180 1184 1220 1228 1288 1290 1296 1302 1358 1358 1376 1386 1388 1394 1422 1425 1429 1434 1436 1444 1445 1453 1455 1466 1488 1508 2928 2930 2941 2941 2963 2966 3010 3010 3010 3011 3048 3048 3048 3048 3061 3061 3065 3067 3072 3073"}}]}, "notes_on_the_results": {"doubts": ["ωB97M-V's energy of Mo(PhEt)2 → Mo(PhEt) + PhEt is 39 kJ/mol below CCSD(T)'s 386 (both electronic), so the main value is unsure."]}, "run_times": ["search over shapes, conformers and spins, with the learned potential OrbMol-v2, 2 runs (33 to 37 atoms): 256 to 271 s each on 16 vCPUs (AMD EPYC, Intel Xeon).", "rev-vdW-DF2 relaxations and vibrations in plane waves, in the DFT code (37 atoms): 3,463 s on 16 vCPUs (AMD EPYC).", "single points in four functionals in plane waves, in the DFT code, 4 runs (19 to 37 atoms): 86 to 336 s each on 16 vCPUs (AMD EPYC).", "PBE0-D3(BJ) relaxations and vibrations, in the DFT code, 2 runs (33 to 37 atoms): 605 to 1,485 s each on 16 vCPUs (AMD EPYC).", "single points in four functionals, with PBE0's charges and bond orders, in the DFT code, 2 runs (33 to 37 atoms): 475 to 542 s each on 16 vCPUs (AMD EPYC).", "survey of the ways to fall apart, with the learned potential OrbMol-v2 (37 atoms): 133 s on 16 vCPUs (AMD EPYC).", "PBE0 single points without and with spin–orbit coupling, in the DFT code, 2 runs (33 to 37 atoms): 34 to 258 s each on 16 vCPUs (AMD EPYC).", "CCSD(T) in a triple-zeta basis, and MP2 in a quadruple-zeta one, in the DFT code (37 atoms): 255 s on one H200.", "search over shapes, conformers and spins, with the learned potential OrbMol-v2, 3 runs (4 to 19 atoms): 16 to 253 s each on 4 vCPUs (AMD EPYC, Intel Xeon).", "PBE0-D3(BJ) relaxations and vibrations, in the DFT code, 2 runs (18 to 19 atoms): 37 to 1,148 s each on 8 vCPUs (AMD EPYC).", "single points in four functionals, with PBE0's charges and bond orders, in the DFT code, 2 runs (18 to 19 atoms): 42 to 1,191 s each on 8 vCPUs (AMD EPYC).", "PBE0 single points without and with spin–orbit coupling, in the DFT code (19 atoms): 76 s on 8 vCPUs (AMD EPYC).", "CCSD(T) in a triple-zeta basis, and MP2 in a quadruple-zeta one, in the DFT code (19 atoms): 314 s on 32 vCPUs (AMD EPYC).", "single points in four functionals in plane waves, in the DFT code, in which at least one calculation stopped for want of memory (19 atoms): 158 s on 8 vCPUs (AMD EPYC).", "PBE0 single points without and with spin–orbit coupling, in the DFT code, 2 runs (4 to 18 atoms): 3 to 8 s each on 4 vCPUs (AMD EPYC).", "CCSD(T) in a triple-zeta basis, and MP2 in a quadruple-zeta one, in the DFT code (18 atoms): 145 s on 16 vCPUs (AMD EPYC).", "single points in four functionals in plane waves, in the DFT code, 2 runs (4 to 18 atoms): 67 to 195 s each on 8 vCPUs (AMD EPYC).", "PBE0-D3(BJ) relaxations and vibrations, in the DFT code (4 atoms): 8 s on 4 vCPUs (AMD EPYC).", "single points in four functionals, with PBE0's charges and bond orders, in the DFT code (4 atoms): 8 s on 4 vCPUs (AMD EPYC).", "CCSD(T) in a triple-zeta basis, and MP2 in a quadruple-zeta one, in the DFT code (4 atoms): 4 s on 4 vCPUs (AMD EPYC)."]}